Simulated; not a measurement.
{"formula": "Li3TlMg4F12", "space_group": "Im-3", "property": "refractive index and optical absorption", "method": {"name": "r²SCAN by independent particles, moved to HSE06's gap, without excitons, local fields, phonons or spin–orbit coupling", "program": "dft", "known_error": "In our tests on 54 crystals with direct gaps over 1.2 eV, it missed the refractive index measured below the gap by 3% on average, while Abbe numbers were about a quarter too high, and absorption near the edge was often only half the measured."}, "notes": ["The onsets share the error of HSE06's gap. In our tests on ten halides of Tl or Pb, HSE06 without spin–orbit coupling missed the measured gap by 0.3 eV on average, either way.", "In our tests on five halides of Tl or Pb, HSE06's gap with the coupling was 0.4 to 1.0 eV narrower than the measured one.", "The remaining notes are on the crystal's structure and ground state.", "Without spin–orbit coupling, the gap in r²SCAN of a halide of Tl or Pb is typically about 10% too narrow.", "With spin–orbit coupling a gap in r²SCAN is usually too narrow, so it needn't be nearer the real one than the gap without."], "caution": "Some of these results are doubtful; see the notes after them.", "structure": {"cell": {"a": 7.569}, "sites": [["Li", "6b", 0, 0.5, 0.5], ["Tl", "2a", 0, 0, 0], ["Mg", "8c", 0.25, 0.25, 0.25], ["F", "24g", 0, 0.1872, 0.3132]], "relaxed_in": "r²SCAN", "starting_structure": "a calculated one from the Alexandria database"}, "values": {"refractive_index_at_long_wavelengths": 1.52, "electronic_permittivity": 2.3, "refractive_index_at_589_nm": 1.53, "abbe_number": 55, "onset_of_direct_absorption_at_1_per_μm_eV": 6.95, "onset_above_band_gap_eV": 0.1, "onset_of_direct_absorption_at_10_per_μm_eV": 6.95, "direct_absorption_at_589_nm_per_μm": 0, "efficiency_of_an_ideal_solar_cell_0.5_μm_thick_by_direct_absorption_percent": 0.0}, "ground_state": {"method": "r²SCAN", "program": "dft", "energy_above_hull_meV_per_atom": 55, "magnetic_order": "none"}, "notes_on_the_results": {"notes": ["Every transition is moved up by 0.71 eV, which makes the least direct gap 6.95 eV, as in HSE06. The band gap in HSE06 is 6.84 eV, and without phonons nothing is absorbed between the two.", "The transition across r²SCAN's least direct gap, at N, is allowed: its Kane energy 2|p|²/m is 3.19 eV, as a mean over polarisations.", "Up to 14 eV, the mean ε₂, smoothed by 0.1 eV, has 5 peaks, of which the lowest in energy and the most prominent are 3.4 at 7.1 eV, 3.2 at 8.0 eV, 2.4 at 9.8 eV and 2.5 at 10.6 eV.", "Spin–orbit coupling, which is left out, narrows the least direct gap by 0.42 eV, and may move the onsets by as much."]}, "run_times": {"this_property": ["HSE06 single point with band energies (20 atoms, 3×3×3 k-mesh, bands at 3 k-points): 15 s on 16 vCPUs (Intel Xeon).", "r²SCAN single point with independent-particle optics (20 atoms, 5×5×5 k-mesh, 128 bands, k·p interpolation between the k-points): 48 s on 4 vCPUs (Intel Xeon).", "r²SCAN single point with independent-particle optics (20 atoms, 5×5×5 k-mesh, 1 k-point for the optics, 37 empty bands): 19 s on 4 vCPUs (Intel Xeon).", "Together these used 8.5 vCPU-minutes."]}}